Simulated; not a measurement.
{"formula": "MgZnGe2O6", "space_group": "C2/c", "property": "elastic stiffness", "method": {"name": "r²SCAN, from the stresses under strains of about 1% with the atoms relaxed, at 0 K", "program": "dft", "known_error": "In our tests of r²SCAN on semiconductors and insulators without moments, the bulk modulus was typically 6% from the measured one (167 crystals), and the shear modulus 4%, mostly too high (57)."}, "notes": ["The constants are the independent ones, in Voigt's notation, with x along a and y in the plane of a and b.", "The first three moduli are a polycrystal's, as Hill's means of Reuss's and Voigt's bounds, and they give the sound speeds and the Debye temperature. The hydrostatic bulk modulus is a single crystal's, in the limit of zero pressure. The minimum conductivity is Cahill's estimate of what vibrations alone would carry in the same solid fully disordered, at high temperature, and isn't the crystal's.", "An elastically stable crystal can still have unstable vibrations.", "The remaining notes are on the crystal's structure and ground state.", "The gap in r²SCAN is typically 20 to 30% too narrow, by our tests."], "values": {"bulk_modulus_GPa": 109, "shear_modulus_GPa": 59.4, "young_modulus_GPa": 151, "poisson_ratio": 0.27, "elastically_stable": true, "elastic_constants_GPa": {"C11": 204, "C12": 67.6, "C13": 66.6, "C22": 176, "C23": 93.1, "C33": 255, "C44": 82.4, "C55": 51.3, "C66": 53.9, "C15": 40.9, "C25": 32.9, "C35": 18.6, "C46": 25.6}, "density_g_per_cm3": 4.97, "hydrostatic_bulk_modulus_GPa": 96.4, "bulk_modulus_bounds_GPa": [96.4, 121], "shear_modulus_bounds_GPa": [54.0, 64.7], "universal_anisotropy_index": 1.3, "bulk_over_shear_modulus": 1.83, "young_moduli_along_x_y_z_GPa": [156, 125, 200], "linear_compressibilities_along_x_y_z_per_TPa": [4.25, 4.43, 1.69], "longitudinal_sound_speed_km_per_s": 6.15, "transverse_sound_speed_km_per_s": 3.45, "mean_sound_speed_km_per_s": 3.84, "debye_temperature_K": 514, "minimum_lattice_thermal_conductivity_W_per_m_K": 1.5}, "structure": {"cell": {"a": 9.701, "b": 9.017, "c": 5.175, "beta": 102.51}, "sites": [["Mg", "4e", 0, 0.0931, 0.25], ["Zn", "4e", 0, 0.7343, 0.25], ["Ge", "8f", 0.1998, 0.4067, 0.2802], ["O", "8f", 0.1164, 0.0873, 0.6323], ["O", "8f", 0.1168, 0.2551, 0.1152], ["O", "8f", 0.1401, 0.4327, 0.5823]], "relaxed_in": "r²SCAN", "starting_structure": "a calculated one from the Alexandria database"}, "ground_state": {"method": "r²SCAN", "program": "dft", "energy_above_hull_meV_per_atom": 20, "magnetic_order": "none"}, "run_times": {"this_property": ["r²SCAN relaxation in a fixed cell for the elastic constants, 9 runs (20 atoms, 90 k-points): from 13 s to 40 s (both of those: 5 steps) on 16 vCPUs, summing to 2.8 min."]}}